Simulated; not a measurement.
{"series": "7.94 guests per nm² at the asymmetric 70° boundary (10 -6 -4 1)/(8 -6 -2 -9) of Ru (hcp)", "what_changes": "the guest", "about": "These values are gathered from the members' own records, and the series may have further members that aren't given here. A pair of members is compared in the methods that have both. The methods disagree on it if two put it in opposite orders, each by more than any stated margin, and it's otherwise too close to tell if one is within that margin. Signs are counted likewise. A percentage is null where the mean size is within the margin. Agreement between methods doesn't show that they're right.", "quantities": [{"quantity": "the added specific resistance at 300 K, in fΩ m²", "methods_and_checks": ["Plane-wave DFT, of one flat boundary in a small repeat, which r²SCAN relaxed from learned potentials' proposals. Clean, it has about 0.76 fΩ m² in r²SCAN. A resistance is from the Landauer transmission, and leaves out the perfect crystals' ballistic one. We found no usable measurement of what a known amount of an impurity adds to a boundary's resistance. On elemental metals' clean boundaries this method missed its lab check, as in earlier studies, since real polycrystals resisted up to several times as much. These energies haven't been compared with measurements."], "members": [{"member": "C", "note": "The host has changed its form, which the added resistance includes. With the guests taken out again, r²SCAN relaxes it to 0.50 eV a repeat above the clean form, where it has 0.734 fΩ m² against the clean form's 0.76.", "r²SCAN": 0.111, "PBEsol": 0.107, "LAK": 0.114}, {"member": "Cl", "note": "The host has changed its form, which the added resistance includes. With the guests taken out again, r²SCAN relaxes it to 13.99 eV a repeat above the clean form, where it has 1.17 fΩ m² against the clean form's 0.76. Fewer than two of the independent searches ended on a form that r²SCAN puts within 0.03 J/m² of this one, so a lower one may well exist. Moments lower the cell with its guests by 0.01 eV in r²SCAN (with up to 0.5 μB). Not every method gains by them, so they may be a functional's error. The energy takes that state, unrelaxed, but the structure and the resistance are those of the higher state without spin.", "r²SCAN": 0.568, "PBEsol": 0.539, "LAK": 0.6}, {"member": "F", "note": "The host has changed its form, which the added resistance includes. With the guests taken out again, r²SCAN relaxes it to 3.31 eV a repeat above the clean form, where it has 0.875 fΩ m² against the clean form's 0.759. Fewer than two of the independent searches ended on a form that r²SCAN puts within 0.03 J/m² of this one, so a lower one may well exist.", "r²SCAN": 0.396, "PBEsol": 0.373, "LAK": 0.414}, {"member": "H", "note": "The host has changed its form, which the added resistance includes. With the guests taken out again, r²SCAN relaxes it to 0.50 eV a repeat above the clean form, where it has 0.734 fΩ m² against the clean form's 0.76. Fewer than two of the independent searches ended on a form that r²SCAN puts within 0.03 J/m² of this one, so a lower one may well exist.", "r²SCAN": 0.086, "PBEsol": 0.079, "LAK": 0.093}, {"member": "N", "note": "The host has changed its form, which the added resistance includes. With the guests taken out again, r²SCAN relaxes it to 0.50 eV a repeat above the clean form, where it has 0.734 fΩ m² against the clean form's 0.76. Fewer than two of the independent searches ended on a form that r²SCAN puts within 0.03 J/m² of this one, so a lower one may well exist.", "r²SCAN": 0.104, "PBEsol": 0.101, "LAK": 0.108}, {"member": "O", "note": "The host has changed its form, which the added resistance includes. With the guests taken out again, r²SCAN relaxes it to 0.50 eV a repeat above the clean form, where it has 0.734 fΩ m² against the clean form's 0.76.", "r²SCAN": 0.185, "PBEsol": 0.164, "LAK": 0.204}, {"member": "S", "note": "The host has changed its form, which the added resistance includes. With the guests taken out again, r²SCAN relaxes it to 2.14 eV a repeat above the clean form, where it has 0.882 fΩ m² against the clean form's 0.76. Fewer than two of the independent searches ended on a form that r²SCAN puts within 0.03 J/m² of this one, so a lower one may well exist.", "r²SCAN": 0.379, "PBEsol": 0.367, "LAK": 0.394}], "agreement": {"margin": 0.01, "all methods": {"on_each_member's_sign": {"agree": 7, "disagree": 0}, "on_each_pair's_order": {"agree": 19, "disagree": 0, "too_close_to_tell": 2}}, "PBEsol against r²SCAN": {"on_each_member's_sign": {"agree": 7, "disagree": 0}, "on_each_pair's_order": {"agree": 19, "disagree": 0, "too_close_to_tell": 2}, "mean_difference": -0.0141, "mean_absolute_difference_as_percent_of_the_mean_size": 5.4, "mean_absolute_difference_in_changes_between_members_as_percent_of_their_mean_size": 5.7}, "LAK against r²SCAN": {"on_each_member's_sign": {"agree": 7, "disagree": 0}, "on_each_pair's_order": {"agree": 20, "disagree": 0, "too_close_to_tell": 1}, "mean_difference": 0.014, "mean_absolute_difference_as_percent_of_the_mean_size": 5.4, "mean_absolute_difference_in_changes_between_members_as_percent_of_their_mean_size": 5.6}}}, {"quantity": "the segregation energy from the bulk, in eV for each guest, which favours the boundary if negative", "methods_and_checks": ["Plane-wave DFT, of one flat boundary in a small repeat, which r²SCAN relaxed from learned potentials' proposals. Clean, it has about 0.76 fΩ m² in r²SCAN. A resistance is from the Landauer transmission, and leaves out the perfect crystals' ballistic one. We found no usable measurement of what a known amount of an impurity adds to a boundary's resistance. On elemental metals' clean boundaries this method missed its lab check, as in earlier studies, since real polycrystals resisted up to several times as much. These energies haven't been compared with measurements."], "members": [{"member": "C", "note": "The host has changed its form, which the added resistance includes. With the guests taken out again, r²SCAN relaxes it to 0.50 eV a repeat above the clean form, where it has 0.734 fΩ m² against the clean form's 0.76.", "r²SCAN": -1.4, "PBEsol": -1.43, "RPBE": -1.21}, {"member": "Cl", "note": "The host has changed its form, which the added resistance includes. With the guests taken out again, r²SCAN relaxes it to 13.99 eV a repeat above the clean form, where it has 1.17 fΩ m² against the clean form's 0.76. Fewer than two of the independent searches ended on a form that r²SCAN puts within 0.03 J/m² of this one, so a lower one may well exist. Moments lower the cell with its guests by 0.01 eV in r²SCAN (with up to 0.5 μB). Not every method gains by them, so they may be a functional's error. The energy takes that state, unrelaxed, but the structure and the resistance are those of the higher state without spin.", "r²SCAN": -3.95, "PBEsol": -3.61, "RPBE": -3.72}, {"member": "F", "note": "The host has changed its form, which the added resistance includes. With the guests taken out again, r²SCAN relaxes it to 3.31 eV a repeat above the clean form, where it has 0.875 fΩ m² against the clean form's 0.759. Fewer than two of the independent searches ended on a form that r²SCAN puts within 0.03 J/m² of this one, so a lower one may well exist.", "r²SCAN": -3.63, "PBEsol": -3.71, "RPBE": -3.45}, {"member": "H", "note": "The host has changed its form, which the added resistance includes. With the guests taken out again, r²SCAN relaxes it to 0.50 eV a repeat above the clean form, where it has 0.734 fΩ m² against the clean form's 0.76. Fewer than two of the independent searches ended on a form that r²SCAN puts within 0.03 J/m² of this one, so a lower one may well exist.", "r²SCAN": -0.36, "PBEsol": -0.34, "RPBE": -0.32}, {"member": "N", "note": "The host has changed its form, which the added resistance includes. With the guests taken out again, r²SCAN relaxes it to 0.50 eV a repeat above the clean form, where it has 0.734 fΩ m² against the clean form's 0.76. Fewer than two of the independent searches ended on a form that r²SCAN puts within 0.03 J/m² of this one, so a lower one may well exist.", "r²SCAN": -1.83, "PBEsol": -1.8, "RPBE": -1.69}, {"member": "O", "note": "The host has changed its form, which the added resistance includes. With the guests taken out again, r²SCAN relaxes it to 0.50 eV a repeat above the clean form, where it has 0.734 fΩ m² against the clean form's 0.76.", "r²SCAN": -2.72, "PBEsol": -2.78, "RPBE": -2.58}, {"member": "S", "note": "The host has changed its form, which the added resistance includes. With the guests taken out again, r²SCAN relaxes it to 2.14 eV a repeat above the clean form, where it has 0.882 fΩ m² against the clean form's 0.76. Fewer than two of the independent searches ended on a form that r²SCAN puts within 0.03 J/m² of this one, so a lower one may well exist.", "r²SCAN": -2.98, "PBEsol": -2.92, "RPBE": -2.74}], "agreement": {"margin": 0.1, "all methods": {"on_each_member's_sign": {"agree": 7, "disagree": 0}, "on_each_pair's_order": {"agree": 20, "disagree": 0, "too_close_to_tell": 1}}, "PBEsol against r²SCAN": {"on_each_member's_sign": {"agree": 7, "disagree": 0}, "on_each_pair's_order": {"agree": 20, "disagree": 0, "too_close_to_tell": 1}, "mean_difference": 0.04, "mean_absolute_difference_as_percent_of_the_mean_size": 3.7, "mean_absolute_difference_in_changes_between_members_as_percent_of_their_mean_size": 9.5}, "RPBE against r²SCAN": {"on_each_member's_sign": {"agree": 7, "disagree": 0}, "on_each_pair's_order": {"agree": 21, "disagree": 0}, "mean_difference": 0.166, "mean_absolute_difference_as_percent_of_the_mean_size": 6.9, "mean_absolute_difference_in_changes_between_members_as_percent_of_their_mean_size": 5.1}}}]}